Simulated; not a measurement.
{"formula": "LuCuSi", "space_group": "P6_3/mmc", "property": "phonon-limited electrical resistivity", "method": {"name": "An attempt at harmonic phonons and their coupling to the electrons by linear response in r²SCAN, without spin–orbit coupling", "program": "dft", "known_error": "In our tests, several metals that have been made had an imaginary phonon in PBEsol, and of the 48 that didn't, three had one in r²SCAN."}, "structure": {"cell": {"a": 4.066, "c": 7.275}, "sites": [["Lu", "2a", 0, 0, 0], ["Cu", "2c", "1/3", "2/3", 0.25], ["Si", "2d", "1/3", "2/3", 0.75]], "relaxed_in": "r²SCAN", "starting_structure": "a measured one from the Crystallography Open Database"}, "values": {"resistivity_300K_microohm_cm": null}, "ground_state": {"method": "r²SCAN", "program": "dft", "energy_above_hull_meV_per_atom": 0, "magnetic_order": "none"}, "notes_on_the_results": {"notes": ["No value is given. In r²SCAN it has an imaginary harmonic phonon, of 4.4i meV at Γ. The crystal may distort, or be held by its atoms' own motion, or the functional may be wrong. A mode this small can also come from too few k-points. In that phonon, Si has 56% of the atoms' mean square displacement and Cu 43%. That displacement is 100% along c. Of the mean square motion between Si and its nearest neighbours (Cu), nearly all is across the bonds."]}, "run_times": {"this_property": ["r²SCAN single point, 2 runs (6 atoms): 10 s (144 k-points) and 13 s (1,008 k-points) on 4 vCPUs (Intel Xeon).", "r²SCAN relaxation (6 atoms, 405 k-points, 3 steps): 13 s on 4 vCPUs (Intel Xeon).", "r²SCAN DFPT electron–phonon coupling with its ground state, Boltzmann resistivity and Eliashberg equations, stopped early after an imaginary phonon (6 atoms, 486 k-points, 18-point q-mesh): 1.9 min on 60 vCPUs (Intel Xeon).", "Together these used 1.9 vCPU-hours."]}}